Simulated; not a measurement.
{"formula": "Pd6Ag5Zn", "space_group": "Cmmm", "property": "orbital make-up of the electronic states", "method": {"name": "r²SCAN, with Löwdin's projections of the states", "program": "our DFT code", "known_error": "In our tests on 61 crystals, our DFT code and VASP agreed within 0.05 eV on a centre and 1 point on a share nine times in ten, but another choice of orbitals often changes a share by 10 to 60% of itself, and typically moves a centre by 0.1 eV, or by 0.3 for an early metal's d and 0.7 for a metal's p."}, "notes": ["Our DFT code projects the states on free atoms' orbitals, made orthogonal by Löwdin's method, and our own script averages over energy, so counts and shares are approximate.", "A shell's centre is the mean energy of the middle 80% of its filled states, over all its element's atoms, and its marks are the means around their 10% and 90% points. Its count includes its share of the bonds, so a formally empty shell has one too.", "In our tests against measurement (in arXiv:1505.05245 and arXiv:2007.11150), r²SCAN put the d states of Zn and Cd 1.6 to 3.2 eV too high.", "Energies are from the Fermi level, and states are counted down to −12 eV, or −17 for Zn 3d. A shell may have gaps between its marks, so its centre is a mean and needn't be a level. Weight in a distant band can pull a mark far out, and the centre too.", "Densities of states are of both spins, and are converged to about 5%, except beside narrow peaks and in dips. Those at the Fermi level are averaged over about 0.1 eV, so beside a steep edge they take in its tail.", "The rest of the states lies in shells that aren't named, such as most elements' outer s, or in no orbital, as between the atoms. Most metals' empty p shells aren't projected on, so their neighbours' counts and shares take in part of that weight."], "structure": {"cell": {"a": 4.117, "b": 12.337, "c": 7.433}, "sites": [["Pd", "4k", 0, 0, 0.2639], ["Pd", "8n", 0, 0.338, 0.2557], ["Ag", "2b", 0.5, 0, 0], ["Ag", "4i", 0, 0.167, 0], ["Ag", "4j", 0, 0.1689, 0.5], ["Zn", "2c", 0.5, 0, 0.5]], "relaxed_in": "r²SCAN", "starting_structure": "a calculated one from the Alexandria database"}, "values": {"filled_shells": {"Pd 4d": {"electrons_per_atom": 9.5, "centre_eV": -2.03, "lower_mark_eV": -4.5, "upper_mark_eV": -0.7}, "Ag 4d": {"electrons_per_atom": 9.8, "centre_eV": -4.25, "lower_mark_eV": -5.3, "upper_mark_eV": -2.0}, "Zn 3d": {"electrons_per_atom": 10.0, "centre_eV": -6.89, "lower_mark_eV": -7.0, "upper_mark_eV": -6.4}}, "states_at_the_fermi_level_per_eV_per_atom": 0.39, "mean_states_per_eV_per_atom_in_ranges_from_the_fermi_level": {"−1.5 to 0 eV": 1.47, "−0.3 to 0 eV": 0.45, "0 to 0.3 eV": 0.28, "0 to 1.5 eV": 0.24}, "shares_at_the_fermi_level_percent": {"Pd 4d": 57, "Ag 4d": 7, "the rest": 36}, "states_at_the_fermi_level_per_eV_per_atom_of_its_element": {"Pd 4d": 0.44, "Ag 4d": 0.068, "Zn 3d": 0.006}}, "ground_state": {"method": "r²SCAN", "program": "our DFT code", "energy_above_hull_meV_per_atom": 38, "magnetic_order": "none"}, "notes_on_the_results": {"notes": ["Within 1.5 eV of the Fermi level the density of states, per eV and atom and averaged over about 0.1 eV, is highest (2.23) at the lower end of that range. Within 1.5 eV of the Fermi level it is lowest (0.21) at the upper end of that range."]}, "run_times": {"this_property": ["Our DFT code, r²SCAN single point with density of states (12 atoms, 405 k-points, 2,601-point k-mesh for the density of states): 72 s on 16 vCPUs (Intel Xeon)."]}}